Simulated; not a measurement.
{"formula": "Ca2Bi2Se5", "space_group": "P-3m1", "property": "band gap", "method": {"name": "HSE06, without phonons or spin–orbit coupling, but for the values that name the coupling", "program": "dft", "known_error": "In our tests on 56 compounds of Tl, Pb or Bi, HSE06 without spin–orbit coupling missed the measured gap by 0.5 eV on average, and was usually too wide."}, "notes": ["The change that spin–orbit coupling makes to the gap is from HSE06 made self-consistent with it.", "The gap with the coupling is the one to compare with measurement.", "In our tests on 16 gaps under 4 eV, HSE06 with the coupling was 0.2 eV narrower than measured on average, and it can be 1 eV narrower in an ionic crystal.", "The remaining notes are on the crystal's structure and ground state.", "The ground state's two gaps alone don't show whether spin–orbit coupling has inverted the bands."], "values": {"band_gap_eV": 1.44, "gap_type": "direct", "valence_top_at": "Γ", "conduction_bottom_at": "Γ", "least_direct_gap_eV": 1.44, "band_gap_with_spin_orbit_eV": 0.7, "least_direct_gap_with_spin_orbit_eV": 0.7}, "structure": {"cell": {"a": 4.163, "c": 16.638}, "sites": [["Ca", "2d", "1/3", "2/3", 0.1027], ["Bi", "2c", 0, 0, 0.3227], ["Se", "1a", 0, 0, 0], ["Se", "2d", "1/3", "2/3", 0.4147], ["Se", "2d", "1/3", "2/3", 0.7955]], "relaxed_in": "r²SCAN+rVV10", "starting_structure": "a calculated one, made by putting other elements into a structure from the Materials Project or the Crystallography Open Database and relaxing it with the learned potential PET-OMat"}, "ground_state": {"method": "r²SCAN+rVV10", "program": "dft", "energy_above_hull_meV_per_atom": 15, "band_gap_eV": 1.2, "band_gap_with_spin_orbit_eV": 0.51, "magnetic_order": "none"}, "run_times": {"this_property": ["HSE06 single point, 2 runs (9 atoms): 20 s (72 k-points) and 21 s (98 k-points) on 16 vCPUs (AMD EPYC).", "HSE06 single point with band energies (9 atoms, 36 k-points, bands at 1 k-point): 22 s on 16 vCPUs (AMD EPYC).", "HSE06+SOC single point (9 atoms, 72 k-points): 3.5 min on 16 vCPUs (AMD EPYC).", "Together these used 73 vCPU-minutes."]}}